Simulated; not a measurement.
{"formula": "Cu3In2GaSe6", "space_group": "C2", "property": "spin–orbit splittings at the band edges", "method": {"name": "r²SCAN with spin–orbit coupling", "program": "dft", "known_error": "In our tests on 11 semiconductors with no atom heavier than tellurium, r²SCAN's split-off energies were typically 5% under the measured ones (in Carrier and Wei, arXiv:cond-mat/0403409), while its gaps are usually too narrow, and its spin splittings have had only one test against measurement (Sakano et al., arXiv:1205.3005)."}, "notes": ["The bands, and so the gap, were made self-consistent with spin–orbit coupling, with no atom moved.", "The remaining notes are on the crystal's structure and ground state.", "r²SCAN puts Cu's and Ag's filled d levels too high, so such a compound's gap is typically 0.6 to 1.1 eV too narrow, and can close."], "caution": "Some of these results are doubtful; see the notes after them.", "structure": {"cell": {"a": 8.107, "b": 11.491, "c": 12.828, "beta": 108.41}, "sites": [["Cu", "2a", 0, 0, 0], ["Cu", "2b", 0, 0.2508, 0.5], ["Cu", "4c", 0.1661, 0.502, 0.3288], ["Cu", "4c", 0.1717, 0.7517, 0.8412], ["In", "2a", 0, 0.501, 0], ["In", "2b", 0, 0.7516, 0.5], ["In", "4c", 0.1656, 1.0014, 0.3295], ["Ga", "4c", 0.1659, 0.2509, 0.8318], ["Se", "4c", 0.0745, 0.6287, 0.6802], ["Se", "4c", 0.0765, 0.8686, 0.1552], ["Se", "4c", 0.089, 0.3692, 0.1752], ["Se", "4c", 0.0968, 0.1321, 0.6652], ["Se", "4c", 0.2306, 0.3798, 0.4897], ["Se", "4c", 0.2326, 0.1303, -0.0034]], "relaxed_in": "r²SCAN", "starting_structure": "a calculated one from the Materials Project"}, "values": {"r²SCAN_gap_without_the_coupling_eV": 0.2, "r²SCAN_gap_with_the_coupling_eV": 0.16, "valence_top_at": "Γ", "conduction_bottom_at": "Γ", "valence_spin_splitting_meV": 0, "valence_spin_splitting_coefficient_α_eV_Å": 0.05, "conduction_spin_splitting_meV": 0, "conduction_spin_splitting_coefficient_α_eV_Å": 0.23}, "ground_state": {"method": "r²SCAN", "program": "dft", "energy_above_hull_meV_per_atom": 4, "magnetic_order": "none"}, "notes_on_the_results": {"notes": ["r²SCAN's gap with the coupling, 0.16 eV, is well under HSE06's with spin–orbit coupling, 0.87, which can make the spin splittings many times too large.", "Without the coupling, the valence edge at Γ has three levels within 38 meV. With it, the second pair of levels there lies 21 meV lower than the first, and the third 142 meV lower. The closest fit to one threefold level has a split-off energy of 129 meV. That doesn't count as a value, since without the coupling another level lies only 236 meV beyond them, and may be among those pairs.", "Without the coupling, the conduction edge isn't a threefold level that lies clear of the other bands, so it gets no split-off energy.", "Spins at the valence edge: the band's two branches lie within 1 meV of each other. Near Γ they part by 2αk, with a linear coefficient α of 0.05 eV Å roughly along [1 0 0] and under 0.05 across it. The spins turn the opposite way to k as k goes round the point, in Dresselhaus's pattern. Their component along any one axis makes up at most 74% of their squared length, with each direction of k weighted by its splitting squared. But the spin–orbit field that splits the branches keeps less to one axis than the spins do, since they follow it more fully along some axes than along others. The field's share, which is the largest α² over the sum of α² along α's three principal axes, is 57%, and counts as the overall share. Rashba's pattern makes up 7% of the spins' squared length, with the same weights.", "Spins at the conduction edge: the band's two branches lie within 1 meV of each other. Near Γ they part by 2αk, with a linear coefficient α of 0.23 eV Å across [0 1 0] and next to nothing along it. The spins turn the opposite way to k as k goes round the point, in Dresselhaus's pattern. Their component along any one axis makes up at most 53% of their squared length, with each direction of k weighted by its splitting squared. Rashba's pattern makes up 0% of the spins' squared length, with the same weights."]}, "run_times": {"this_property": ["r²SCAN+SOC single point with band energies (24 atoms, 30 k-points, with a search for the band edges over many further k-points): 6.3 min on 16 vCPUs (AMD EPYC)."]}}